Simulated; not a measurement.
{"about": "The threshold displacement energy is the least kinetic energy that one atom of a crystal has to be given for a defect to be left behind. It decides which ions and electrons damage the crystal in plasma etching, ion implantation and electron microscopy, and it depends strongly on the direction of the kick.", "case": "Si, bonded to 4 Si, in Si (diamond structure), kicked in one direction (about 3° off [2 1 0], 38° from pointing at a bonded neighbour)", "series": ["Displacing Si, bonded to 4 Si, in Si (diamond structure), as the kick's direction (indexed in cubic axes) changes", "Displacing an atom A, bonded to 4 A, in crystals A of the diamond structure, with the kick's direction fixed (about 3° off [2 1 0], 38° from pointing at a bonded neighbour), as the crystal changes"], "method": "Born–Oppenheimer molecular dynamics in r²SCAN, in VASP (plane waves to 300 eV, the PAW files Si, one mean-value k-point, no spin, and Gaussian smearing of 0.1 eV), in a cell of 144 atoms at the lattice constants of r²SCAN. One atom of the relaxed crystal is given the kick, and our own velocity Verlet integrator moves the atoms on VASP's forces. Friction on the half of the atoms that lie farthest from the kick stands in for the rest of the crystal. A trajectory ends once every atom is back on a site of its own element, though not necessarily its first one, or once the damage has stopped changing. In this crystal the damage was watched for twice as long as in others, and wasn't relaxed, so it's read from the last, warm frame. Its thresholds may therefore be too low. In a test with a classical potential, 2 of the 18 vacancies that this rule found healed when they were relaxed, and one became a bond defect. In this crystal's own trajectories, some damage healed only after 0.6 to 1.2 ps, but all 16 of the thresholds' pairs that were followed to about 3 ps lasted. The kick is raised in strides of 20%, or more while no atom gets far, and the first stride that leaves damage is halved. Where an atom first went over 1.8 bonds and came back, at under two thirds of the threshold, the kicks 9.5% on either side are tried too.", "limits": "The nuclei are classical and start at rest, with no thermal or zero-point motion, which would blur the threshold. The electrons stay in their lowest state without spin, so excited states and doping play no part. The cell as a whole is neutral, though a vacancy and an interstitial in it can take opposite charges. Damage counts as lasting if it's still there at the end, however small the barrier to its healing, so much of it may not survive at room temperature. A stronger kick doesn't always leave more damage, and a narrow window of damage can be missed between the kicks that were tried, or below them.", "tests_of_the_method": "The cell's size, the friction and the rules for ending a trajectory were tested without DFT, on 180 thresholds in eight classical models of Si, diamond, SiC, GaN, CdTe, quartz and MgO, against longer runs in cells of about 4,000 atoms with no friction, and with the damage relaxed in both. Of the thresholds for any damage, 60% were the same and 86% within 20%, but 8% differed by over a factor of 1.5, and those for a vacancy and an interstitial did about as well. In the same models a search in steps of 9.5% found a lower window of damage in a tenth of the cases, a median 30% lower. The PAW files' errors at short range are from two free atoms' energy in r²SCAN, in VASP at 400 eV, less that with all electrons, in PySCF. Of 24 relaxed vacancy–interstitial pairs that were drawn at random (in Al2O3, AlN, GaAs, Ge, MgO, Si3N4, SiC, SiGe, SiO2), and run for 0.5 ps at about 250 K, 24 lasted. ", "lab_check": "In tetrahedral semiconductors this method passed its check against measurements. It sets r²SCAN's least threshold for a vacancy and an interstitial, over 10 to 16 directions, against one study's least threshold for each atom, as measured by irradiation with electrons: Si in Si, 10.4 against 12.9 eV (−19%, Loferski and Rappaport, Phys. Rev. 111, 432 (1958)); Ge in Ge, 9.52 against 14.5 eV (−34%, Loferski and Rappaport, Phys. Rev. 111, 432 (1958)); C in diamond, 31.1 against 35 eV (−11%, Phys. Rev. B 14, 3690 (1976)); C in SiC (3C), 18 against 21 eV (−14%, Limoge, C. R. Physique 9, 370 (2008)); As in GaAs, 10.4 against 10 eV (+4%, Barry et al., IEEE Trans. Nucl. Sci. 37, 1726 (1990)); P in InP, 10.4 against 8 eV (+30%, Massarani and Bourgoin, Phys. Rev. B 34, 2470 (1986)); Ga in GaN, 23.7 against 19 eV (+25%, IEEE Trans. Nucl. Sci. (2002)). The median error is 19%, against a pass mark of 25%. Of the 13 pairs whose measured values differ by a factor of 1.5 or more, 11 are in the right order, against a mark of 80%, and the error in their log ratios is 32% of those ratios' size, against a mark of 50%. Our rule for an empty site was changed after InP's first results had been seen. That is 7 of the 14 atoms that were planned, and the rest were left out for their cost and their little use in chips. Indium in InP wasn't among them, as its two measurements disagree (3 to 4 eV, and 6.7), but our 10.4 eV is at least 55% over both, and with 6.7 the pairs' order would just miss its mark. Our damage may be among any element and has to last only a picosecond or less, whereas a measurement is put down to one element, and sees only defects that last far longer.", "crystal_in_r²SCAN": {"name": "Si (diamond structure)", "axes_in_which_directions_are_indexed_Å": {"a": [5.44, 0.0, 0.0], "b": [0.0, 5.44, 0.0], "c": [0.0, 0.0, 5.44]}, "volume_per_atom_Å³": 20.12, "masses_Da": {"Si": 28.08}, "shortest_distance_between_the_supercell's_images_Å": 15.9, "the_struck_atom's_bonds_Å": {"Si": [2.36, 2.36, 2.36, 2.36]}, "the_struck_atom's_Bader_charge": 0.0, "mean_Bader_charges": {"Si": 0.0}}, "direction": {"name": "about 3° off [2 1 0], 38° from pointing at a bonded neighbour", "unit_vector": [0.911, 0.411, 0.034], "atoms_near_its_line": [{"element": "Si", "ahead_Å": 0.63, "aside_Å": 2.27}, {"element": "Si", "ahead_Å": 1.84, "aside_Å": 1.46}, {"element": "Si", "ahead_Å": 3.6, "aside_Å": 1.37}, {"element": "Si", "ahead_Å": 4.23, "aside_Å": 1.57}, {"element": "Si", "ahead_Å": 4.96, "aside_Å": 2.24}]}, "threshold_displacement_energy_in_r²SCAN": {"for_any_lasting_damage": {"eV": 16.4, "between_eV": [15.7, 17.2]}, "for_a_vacancy_and_an_interstitial": {"eV": 16.4, "between_eV": [15.7, 17.2]}, "about": "Each is the middle of the two kicks that it lies between. The second needs an empty site: one that is left over when as many sites as possible are each given an atom of their own, within 0.8 of their shortest bond, or 0.65 for an atom of another element that has a nearer site. Since this crystal's frames are warm, the atom that started on a site also fills it from within a whole bond, if it's on no other site. The second is usually sought up to three times the first, or 153 eV. The first also counts switched bonds and swapped atoms. Either counts damage among any of the crystal's elements, and not only the struck one."}, "kicks_tried_in_r²SCAN": [{"kick_eV": 6.91, "outcome": "no damage: the crystal healed", "farthest_move_of_the_struck_atom_Å": 1.49, "most_kinetic_energy_of_another_atom_eV": 2.3, "fs": 162, "steps": 46, "drift_in_energy_as_percent_of_the_kick": 0.3}, {"kick_eV": 9.95, "outcome": "no damage: the crystal healed", "farthest_move_of_the_struck_atom_Å": 2.29, "most_kinetic_energy_of_another_atom_eV": 2.4, "fs": 276, "steps": 80, "drift_in_energy_as_percent_of_the_kick": -0.1}, {"kick_eV": 11.9, "outcome": "no damage: the crystal healed", "farthest_move_of_the_struck_atom_Å": 2.55, "most_kinetic_energy_of_another_atom_eV": 2.5, "fs": 288, "steps": 87, "drift_in_energy_as_percent_of_the_kick": -0.2}, {"kick_eV": 14.3, "outcome": "no damage: the crystal healed", "farthest_move_of_the_struck_atom_Å": 2.73, "most_kinetic_energy_of_another_atom_eV": 2.8, "fs": 318, "steps": 96, "drift_in_energy_as_percent_of_the_kick": -0.2}, {"kick_eV": 15.7, "outcome": "no damage: the crystal healed", "farthest_move_of_the_struck_atom_Å": 2.81, "most_kinetic_energy_of_another_atom_eV": 2.9, "fs": 266, "steps": 88, "drift_in_energy_as_percent_of_the_kick": -0.1}, {"kick_eV": 17.2, "outcome": "damage (empty sites: 1 Si; atoms between sites or sharing one: 1 Si)", "farthest_move_of_the_struck_atom_Å": 4.68, "most_kinetic_energy_of_another_atom_eV": 3.3, "fs": 694, "steps": 163, "drift_in_energy_as_percent_of_the_kick": -0.3}], "course_of_the_weakest_damaging_kick_in_r²SCAN": {"kick_eV": 17.2, "columns": ["fs", "the struck atom's distance from its site, Å", "its kinetic energy, eV", "the cell's potential energy, eV"], "rows": [[4.18, 0.45, 15.77, 1.42], [5.26, 0.56, 14.97, 2.19], [7.51, 0.78, 12.97, 4.0], [11.25, 1.11, 10.05, 5.87], [16.88, 1.53, 8.57, 5.48], [24.44, 2.06, 7.13, 6.96], [37.73, 2.78, 1.64, 11.49], [56.33, 2.82, 0.09, 11.98], [85.44, 2.73, 0.07, 14.77]], "highest_potential_energy": {"eV": 14.82, "as_percent_of_the_kick": 86, "fs": 90.4, "the_struck_atom's_distance_from_its_site_Å": 2.74}, "most_kinetic_energy_of_another_atom": {"element": "Si", "eV": 3.26, "fs": 46.3}, "closest_approaches_Å": {"Si–Si": 1.8}, "error_of_the_PAW_files_for_two_free_atoms_that_close_as_percent_of_the_kick": {"Si–Si": -0.2}}, "what_it_leaves_in_r²SCAN": {"kick_eV": 17.2, "the_struck_atom_ends": "on another site of its own element, 4.4 Å from its start", "empty_sites": [{"element": "Si", "from_the_struck_atom's_site_Å": 2.36}], "atoms_out_of_place": 1, "those_atoms": [{"atom": "another Si (number 129)", "moved_Å": 2.59, "nearest_site": "Si", "from_that_site_Å": 2.2, "from_the_nearest_empty_site_or_its_periodic_image_Å": 6.0, "neighbours_Å": [["Si", 2.42], ["Si", 2.47], ["Si", 2.52], ["Si", 2.55], ["Si", 2.68], ["Si", 2.69], ["Si", 2.72]]}], "atoms_that_took_a_like_atom's_site": 2}, "energies_by_method": {"about": "Single points in VASP, without spin, on the r²SCAN structures from the kick of 17.2 eV, each less the perfect cell's energy in the same method. They show how far the methods agree on the energies behind the threshold, and aren't thresholds themselves.", "potential_energy_of_its_highest_frame": {"r²SCAN": {"eV": 14.82}, "PBEsol": {"eV": 12.47, "percent_over_r²SCAN": -15.9}, "RPBE": {"eV": 13.29, "percent_over_r²SCAN": -10.4}, "HSE06": {"eV": 15.15, "percent_over_r²SCAN": 2.2}, "with_other_settings": {"r²SCAN on four k-points": {"eV": 14.64, "percent_over_r²SCAN": -1.2}}, "the_methods_agree_on_its_sign": true}}, "projectiles_from_r²SCAN's_threshold_for_any_damage": {"about": "The least energy with which each could hand a free atom of this element 16.4 eV, in one head-on collision. These aren't a real ion's thresholds: it loses energy on its way in and pushes on several atoms at once, but in a compound can hand on more by way of another element's atom.", "ions_eV": {"H": 123.0, "He": 37.6, "B": 20.4, "F": 17.0, "Ar": 16.9, "As": 20.7, "Xe": 28.2}, "electron_keV": 179.0}, "structures": {"about": "Lengths are in Å, positions are Cartesian, and atoms are counted from 0.", "primitive_cell": {"symbols": ["Si", "Si"], "cell": [[0.0, 2.72, 2.72], [2.72, 0.0, 2.72], [2.72, 2.72, 0.0]], "positions": [[4.0801, 4.0801, 4.0801], [0.0, 0.0, 0.0]]}, "struck_atom_of_the_primitive_cell": 0, "supercell_in_primitive_vectors": [[-5, 2, 2], [-2, 5, -1], [-1, -2, -2]], "struck_atom_of_the_supercell": {"number": 0, "starts_at": [12.24, -17.68, -4.08]}, "supercell_after_the_kick_of_17.2_eV": {"symbols": ["Si", "Si", "Si", "Si", "Si", "Si", "Si", "Si", "Si", "Si", "Si", "Si", "Si", "Si", "Si", "Si", "Si", "Si", "Si", "Si", "Si", "Si", "Si", "Si", "Si", "Si", "Si", "Si", "Si", "Si", "Si", "Si", "Si", "Si", "Si", "Si", "Si", "Si", "Si", "Si", "Si", "Si", "Si", "Si", "Si", "Si", "Si", "Si", "Si", "Si", "Si", "Si", "Si", "Si", "Si", "Si", "Si", "Si", "Si", "Si", "Si", "Si", "Si", "Si", "Si", "Si", "Si", "Si", "Si", "Si", "Si", "Si", "Si", "Si", "Si", "Si", "Si", "Si", "Si", "Si", "Si", "Si", "Si", "Si", "Si", "Si", "Si", "Si", "Si", "Si", "Si", "Si", "Si", "Si", "Si", "Si", "Si", "Si", "Si", "Si", "Si", "Si", "Si", "Si", "Si", "Si", "Si", "Si", "Si", "Si", "Si", "Si", "Si", "Si", "Si", "Si", "Si", "Si", "Si", "Si", "Si", "Si", "Si", "Si", "Si", "Si", "Si", "Si", "Si", "Si", "Si", "Si", "Si", "Si", "Si", "Si", "Si", "Si", "Si", "Si", "Si", "Si", "Si", "Si"], "cell": [[10.8802, -8.1601, -8.1601], [10.8802, -8.1601, 8.1601], [-10.8802, -8.1601, -8.1601]], "positions": [[16.23, -16.3, -5.43], [8.12, -21.77, -8.2], [17.69, -15.0, -1.38], [13.52, -18.84, -5.25], [6.68, -12.22, -9.56], [2.78, -16.36, -13.54], [9.48, -12.23, -6.79], [5.44, -16.35, -10.87], [9.45, -14.87, -4.09], [5.39, -19.1, -8.2], [12.24, -12.3, -4.11], [8.2, -16.37, -8.07], [12.3, -15.23, -1.57], [8.22, -19.08, -5.41], [14.96, -12.33, -1.42], [11.0, -16.21, -5.24], [17.68, -9.54, -1.33], [13.65, -13.67, -5.43], [17.65, -12.28, 1.38], [12.77, -17.09, -3.51], [20.51, -9.49, 1.49], [16.3, -13.74, -2.73], [3.84, -9.47, -9.79], [0.01, -13.58, -13.56], [6.67, -9.52, -6.87], [2.62, -13.56, -10.88], [9.48, -6.77, -6.79], [5.34, -10.92, -10.89], [6.76, -12.2, -4.06], [2.7, -16.35, -8.17], [9.48, -9.54, -4.11], [5.33, -13.62, -8.16], [12.21, -6.85, -4.13], [8.06, -10.88, -8.17], [9.55, -12.28, -1.38], [5.45, -16.35, -5.43], [12.24, -9.52, -1.4], [8.09, -13.57, -5.43], [14.89, -6.81, -1.39], [10.89, -10.92, -5.41], [12.25, -12.35, 1.27], [8.17, -16.32, -2.67], [14.94, -9.53, 1.35], [10.92, -13.59, -2.73], [17.64, -6.8, 1.35], [13.61, -10.92, -2.77], [17.72, -9.54, 4.1], [13.58, -13.73, -0.18], [1.36, -9.52, -6.8], [-2.67, -13.54, -10.91], [4.02, -6.86, -6.84], [0.15, -10.61, -10.92], [4.13, -9.46, -4.07], [0.04, -13.61, -8.17], [6.82, -6.77, -4.08], [2.66, -10.86, -8.24], [9.64, -3.98, -4.03], [5.26, -8.22, -8.34], [6.8, -9.52, -1.35], [2.7, -13.59, -5.43], [9.54, -6.79, -1.39], [5.38, -10.88, -5.43], [12.19, -4.02, -1.37], [8.1, -8.17, -5.48], [6.85, -12.2, 1.36], [2.73, -16.31, -2.69], [9.63, -9.57, 1.39], [5.44, -13.6, -2.71], [12.27, -6.81, 1.36], [8.19, -10.9, -2.71], [14.84, -4.02, 1.32], [10.85, -8.19, -2.77], [12.27, -9.6, 4.12], [8.17, -13.62, -0.02], [14.96, -6.81, 4.07], [10.95, -10.93, -0.05], [17.65, -6.82, 6.84], [13.58, -10.95, 2.65], [-1.39, -6.79, -6.8], [-5.44, -10.89, -10.88], [1.37, -6.82, -4.12], [-2.68, -10.83, -8.16], [4.08, -4.09, -4.11], [0.01, -8.12, -8.13], [1.37, -9.49, -1.33], [-2.71, -13.53, -5.45], [4.02, -6.78, -1.36], [-0.03, -10.86, -5.42], [6.82, -4.07, -1.34], [2.73, -8.2, -5.42], [9.56, -1.35, -1.36], [5.4, -5.5, -5.45], [4.05, -9.55, 1.33], [0.08, -13.53, -2.64], [6.67, -6.65, 1.26], [2.76, -10.8, -2.72], [9.56, -4.06, 1.33], [5.46, -8.13, -2.69], [6.82, -9.62, 4.18], [2.75, -13.54, 0.03], [9.64, -6.81, 4.17], [5.41, -10.87, 0.02], [12.26, -4.02, 4.09], [8.09, -8.1, -0.03], [12.28, -6.75, 6.87], [8.18, -10.91, 2.79], [14.94, -4.05, 6.77], [10.98, -8.21, 2.75], [-1.35, -4.14, -4.04], [-5.43, -8.19, -8.12], [-1.39, -6.84, -1.36], [-5.48, -10.95, -5.47], [1.33, -4.09, -1.37], [-2.74, -8.15, -5.42], [4.09, -1.38, -1.34], [-0.01, -5.46, -5.46], [1.26, -6.75, 1.37], [-2.76, -10.89, -2.72], [3.96, -4.05, 1.36], [0.01, -8.19, -2.73], [6.79, -1.37, 1.41], [2.7, -5.43, -2.75], [3.82, -6.96, 4.19], [0.06, -10.81, 0.06], [6.72, -4.16, 4.12], [2.6, -8.06, 0.06], [9.47, -1.37, 4.1], [5.31, -5.3, -0.08], [9.52, -4.02, 6.86], [8.03, -8.09, 2.66], [12.28, -4.0, 9.61], [8.19, -8.16, 5.5], [-1.34, -1.36, -1.28], [-5.46, -5.41, -5.47], [1.37, -1.35, 1.42], [-2.83, -5.47, -2.66], [4.09, 1.35, 1.38], [-0.02, -2.72, -2.7], [4.13, -1.42, 4.09], [-0.05, -5.42, -0.02], [6.73, 1.36, 4.05], [2.65, -2.69, -0.04], [4.03, 4.14, 4.08], [0.02, 0.05, 0.04]]}}, "run_times": ["r²SCAN relaxation of the crystal's own cell in VASP (2 atoms): 25 s on 16 vCPUs (AMD EPYC).", "r²SCAN relaxation in VASP (144 atoms): 186 s on 32 vCPUs (AMD EPYC).", "a leg of a r²SCAN trajectory in VASP, 7 runs (144 atoms): 787 to 3,622 s each on 32 vCPUs (AMD EPYC).", "single points in VASP (r²SCAN, PBEsol, RPBE), 2 runs (144 atoms): 106 to 143 s each on 32 vCPUs (Intel Xeon).", "single point in VASP (r²SCAN), 2 runs (144 atoms): 183 to 184 s each on 32 vCPUs (AMD EPYC, Intel Xeon).", "single points in VASP (r²SCAN, HSE06), 2 runs (144 atoms): 1,100 to 1,165 s each on 32 vCPUs (AMD EPYC).", "r²SCAN single point in VASP, with Bader's charges by critic2 (144 atoms): 74 s on 32 vCPUs (AMD EPYC)."]}